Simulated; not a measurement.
{"formula": "Al2SnTe", "space_group": "I-42d", "property": "lattice thermal conductivity", "of": {"temperature_K": 600}, "method": {"name": "the phonons' Boltzmann equation with three-phonon, four-phonon and isotope scattering, and wave-like tunnelling between branches, on forces from r²SCAN+rVV10", "program": "The DFT code, phono3py 4.13 and FourPhonon 1.3, with our own scripts for the force constants", "known_error": "In our test of r²SCAN near 300 K on 44 crystals that are bonded in three dimensions, it lay typically 13% above single crystals' measured values and 50% above polycrystals', and one in ten was off by a factor of 2."}, "notes": ["The crystal is taken as perfectly ordered, and any mixing of its elements on one kind of site, as in a solid solution, would usually lower the conductivity, and greatly if their masses differ widely.", "The conductivity is a mean over directions, for the perfect lattice as it is at 0 K, whether or not that survives to this temperature.", "The force constants were fitted to the forces in 140 randomly displaced supercells, with Born charges found by perturbation theory with r²SCAN.", "The strongest bonds set the cubic forces' share, which says little of a loosely held atom.", "The carriers' medians are weighted by the heat that each mode carries, and that of the free path needn't be the product of the other two. These medians follow whichever modes still carry the heat, so more scattering can raise them.", "Branches are counted from the lowest at each wavevector.", "The phonons' mesh has 1,210 wavevectors, and a listed mode's share of the heat is that of all its equivalent wavevectors together. The modes nearest Γ also stand for the longer waves that the mesh misses, so their shares, and those of the lowest frequencies, depend on the mesh. The four-phonon rates are sampled at random, so the lifetime and share of a mode that is scattered mostly that way can be far off.", "Tunnelling between branches is in the conductivity, and is left out of the shares of the heat and of the medians.", "The grains' walls are taken to scatter every phonon. The values by axis within one grain have the bulk crystal's tunnelling.", "Wavevectors q are in the reciprocal axes of the conventional cell.", "The values leave out spin–orbit coupling.", "The remaining notes are on the crystal's structure and ground state.", "The gap in r²SCAN+rVV10 is typically 20 to 30% too narrow, by our tests.", "With spin–orbit coupling a gap in r²SCAN+rVV10 is usually too narrow, so it needn't be nearer the real one than the gap without."], "structure": {"cell": {"a": 6.21, "c": 12.451}, "sites": [["Al", "8d", 0.2336, 0.25, 0.125], ["Sn", "4a", 0, 0, 0], ["Te", "4b", 0, 0, 0.5]], "relaxed_in": "r²SCAN+rVV10", "starting_structure": "a calculated one from the Alexandria database"}, "values": {"conductivity_W_per_m_K": 8.0, "conductivity_by_axis_W_per_m_K": {"a": 8.4, "b": 8.4, "c": 7.3}, "isotopically_pure_conductivity_W_per_m_K": 8.2, "conductivity_in_100_nm_grains_W_per_m_K": 3.9, "conductivity_by_axis_within_one_100_nm_grain_W_per_m_K": {"a": 4.2, "b": 4.2, "c": 3.5}, "frequency_below_which_heat_is_carried_in_100_nm_grains_cm-1": {"50%": 56, "90%": 91}, "percent_of_heat_by_the_lowest_three_branches_in_100_nm_grains": 54, "lattice_thermal_diffusivity_mm2_per_s": 5.9, "isochoric_heat_capacity_MJ_per_m3_K": 1.35, "heat_carriers": {"median_free_path_nm": 110, "median_speed_km_per_s": 2.3, "median_lifetime_ps": 47, "percent_of_heat_capacity_that_carries_half_the_heat": 0.98}, "frequency_below_which_heat_is_carried_cm-1": {"50%": 37, "90%": 82}, "percent_of_heat_by_frequency_cm-1": {"0 to 20": 16, "20 to 30": 20, "30 to 40": 18, "40 to 50": 13, "50 to 60": 6, "60 to 70": 6, "70 to 80": 9, "80 to 90": 7, "90 to 100": 2, "over 100": 3}, "percent_of_heat_by_branch": {"1": 25, "2": 27, "3": 21, "4": 2, "5": 3, "6": 5, "7 to 24": 16}, "modes_that_carry_the_most_heat": [{"branch": 2, "at": "q = (1/11, 0, 0)", "equivalent_wavevectors": 4, "frequency_cm-1": 14, "speed_km_per_s": 2.8, "lifetime_ps": 470, "percent_of_heat": 4.6}, {"branch": 3, "at": "q = (1/11, 0, 0)", "equivalent_wavevectors": 4, "frequency_cm-1": 20, "speed_km_per_s": 4.1, "lifetime_ps": 200, "percent_of_heat": 4.4}, {"branch": 3, "at": "q = (1/11, 0, 1/5)", "equivalent_wavevectors": 8, "frequency_cm-1": 33, "speed_km_per_s": 4.3, "lifetime_ps": 81, "percent_of_heat": 3.5}, {"branch": 3, "at": "q = (1/11, 1/11, 0)", "equivalent_wavevectors": 4, "frequency_cm-1": 32, "speed_km_per_s": 4.4, "lifetime_ps": 130, "percent_of_heat": 2.9}, {"branch": 3, "at": "q = (0, 0, 1/5)", "equivalent_wavevectors": 2, "frequency_cm-1": 22, "speed_km_per_s": 4.1, "lifetime_ps": 220, "percent_of_heat": 2.7}, {"branch": 1, "at": "q = (1/11, 0, 1/5)", "equivalent_wavevectors": 8, "frequency_cm-1": 15, "speed_km_per_s": 2.0, "lifetime_ps": 260, "percent_of_heat": 2.4}, {"branch": 1, "at": "q = (1/11, 0, 0)", "equivalent_wavevectors": 4, "frequency_cm-1": 13, "speed_km_per_s": 2.7, "lifetime_ps": 230, "percent_of_heat": 2.2}, {"branch": 2, "at": "q = (1/11, 0, 1/5)", "equivalent_wavevectors": 8, "frequency_cm-1": 21, "speed_km_per_s": 2.8, "lifetime_ps": 110, "percent_of_heat": 1.9}], "heat_capacity_weighted_anharmonic_linewidth_percent_of_frequency": 1.8, "cubic_forces_at_classical_thermal_displacements_percent_of_harmonic": 26, "four_phonon_percent_of_heat_carrying_phonons_scattering": 25, "tunnelling_percent_of_conductivity": 2}, "ground_state": {"method": "r²SCAN+rVV10", "program": "dft", "energy_above_hull_meV_per_atom": 82, "magnetic_order": "none"}, "notes_on_the_results": {"notes": ["The conductivity would be 37% higher without four-phonon scattering, and 1% higher in the relaxation-time approximation.", "Our own correction for the longest sound waves, which phono3py's mesh samples poorly, gives 12% of the conductivity.", "Tunnelling isn't calculated again for the mean values without four-phonon scattering, with one isotope of each element and in grains, but is held at 0.18 W/(m K).", "By the fitted force constants, the lowest optical mode at Γ is 60 cm⁻¹, moving the atoms mostly perpendicular to c, with 43% of its kinetic energy on Sn, 38% on Te and 19% on Al; and the lowest mode of the waves that double the cell, at q = (1/2, 1/2, 0), is 43 cm⁻¹, moving the atoms mostly perpendicular to c, with 42% of its kinetic energy on Te, 40% on Sn and 18% on Al.", "A separate calculation of its harmonic spectrum, by frozen waves, found no imaginary mode at its own wavevectors."]}, "run_times": {"this_property": ["Drawing of randomly displaced supercells: 1 s on 4 vCPUs (Intel Xeon).", "r²SCAN+rVV10 single point, 135 runs: from 8 s (24 atoms, 9 k-points) to 1.7 min (32 atoms, 12 k-points) on 4 vCPUs, summing to 68 min.", "r²SCAN+rVV10 single point, 9 runs: from 6 s (24 atoms, 12 k-points) to 24 s (40 atoms, 12 k-points) on 16 vCPUs, summing to 2.1 min.", "r²SCAN DFPT permittivity and Born charges with their ground state (8 atoms, 5×5×5 k-mesh, 9×9×9 k-mesh for the density and further k-points of its own for the field's response): 3.1 min on 4 vCPUs (Intel Xeon Platinum 8259CL).", "phono3py and FourPhonon, phonon Boltzmann transport with three-phonon scattering and randomly sampled four-phonon processes, after a fit of force constants to given forces (8 atoms, 1,210 three-phonon q-points): 2.8 min on 16 vCPUs (Intel Xeon).", "Together these used 6.1 vCPU-hours."]}}